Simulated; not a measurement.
{"material": "Nb₃Pb on diamond(110)", "family": "contacts to diamond", "design": {"semiconductor": "diamond", "face": "(110)", "contact": "Nb3Pb", "termination": null}, "name": "Nb₃Pb on diamond(110)", "semiconductor": "diamond", "semiconductor_face": "(110)", "contact": "Nb3Pb", "contact_structure": "relaxed from COD 1523834", "contact_space_group": "Pm-3n", "spin": "none, so any magnetic order is left out", "terminating_element": null, "segregated_element": null, "method": "Periodic cells of alternating semiconductor and contact, each with two interfaces and its own orientation of the contact, which takes the strain. The learned potential PET-MAD chose each cell's endings and arrangement. Our DFT code then relaxed all but the semiconductor's middle in r²SCAN (PAW, 480 eV). A barrier joins r²SCAN's Fermi level to the bulk's HSE06 band edges through the electrostatic potential in that middle, with spin–orbit coupling in the valence edge. It and the interface energy are means of the cell's two interfaces. The interface energy is against the bulk semiconductor and the strained contact, whose strain energy is the learned potential's, at the chemical potentials given, which are in the middle of any range that is left free, and against the pure element for any added atoms. That with no reservoir has each cell at the potentials that favour it least, of those that the two crystals allow. A relaxation has settled once its forces are under 0.12 eV/Å and the next step promises under 0.03 eV, or once they are under 0.35 eV/Å and two steps have gained under 0.03 eV.", "check_against_measurements": {"summary": "This method failed its comparison with measurements on such contacts. Against published hole barriers of 38 contacts on bare or terminated diamond, it was 0.62 eV off (root mean square), and 0.31 eV too high on average. The difference between two contacts or terminations was 0.66 eV off, which ties with the 0.67 eV of predicting none. Compounds and interface energies are unchecked. That comparison came before terminated faces were made to keep their order, and a rerun of most of those cases was no better. The calculated gap is 5.30 eV, against a measured 5.47 (as quoted by Baumann and Nemanich, Journal of Applied Physics 83, 2072, 1998). So these values are this method's, and aren't known to be a real contact's.", "properties": {}}, "notes": ["with one cell, the barrier is that of the arrangement found, and another search could give a different one", "every interface is clean and at 0 K; the search lets the outer 3 to 4 Å of each crystal mix, which for a reactive metal can take up most or all of the contact, as that may be only 11 Å thick", "the search is short and can miss the lowest arrangement, and the barriers have no image lowering or band bending", "the k-mesh is shifted to leave out the zone's centre, so states at a band's very edge aren't sampled; a negative barrier means that the Fermi level lies in the band, and its size is rough", "VASP supplied the band edges' small steps from the k-mesh to the true extrema, and the spin–orbit shift"], "electron_barrier_eV": 4.29, "hole_barrier_eV": 1.01, "hse06_band_gap_eV": 5.3, "interface_energy_J_per_m2": 2.8, "interface_energy_with_no_reservoir_J_per_m2": 2.8, "values_are": "means over the cells", "cells_without_a_result": 0, "barrier_standard_error_eV": 0.19, "barrier_standard_error_is": "from the difference between a cell's two interfaces", "chemical_potentials_against_the_elements_eV": {"C": 0.0, "Nb": 0.03, "Pb": 0.03}, "cells": [{"contact_face": "(110)", "contact_strains_percent": [-5.9, -5.9], "area_angstrom2": 35.9, "formula": "C103Nb22Pb6", "electron_barrier_eV": 4.29, "hole_barrier_eV": 1.01, "interface_energy_J_per_m2": 2.8, "rough_electron_barriers_at_the_semiconductors_upper_and_lower_faces_from_the_field_in_its_middle_eV": [4.09, 4.48], "k_mesh": [6, 4, 1], "largest_force_eV_per_angstrom": 0.322, "relaxation_settled": true, "thickest_mixed_layer_angstrom": 0.5, "contact_atoms": 28, "contact_atoms_over_3.6_angstrom_from_the_semiconductors": 15, "structure_from_the_learned_potential": {"lattice_angstrom": [[5.035, 0.0, 0.0], [0.0, 7.121, 0.0], [-0.023, 1.085, 30.74]], "species": ["Nb", "Nb", "Pb", "Pb", "Nb", "Nb", "Nb", "Nb", "C", "C", "C", "C", "C", "C", "C", "C", "C", "C", "C", "C", "C", "C", "C", "C", "C", "C", "C", "C", "C", "C", "C", "C", "C", "C", "C", "C", "C", "C", "C", "C", "C", "C", "C", "C", "C", "C", "C", "C", "C", "C", "C", "C", "C", "C", "C", "C", "C", "C", "C", "C", "C", "C", "C", "C", "C", "C", "C", "C", "C", "C", "C", "C", "C", "C", "C", "C", "C", "C", "C", "C", "C", "C", "C", "C", "C", "C", "C", "C", "C", "C", "C", "C", "C", "C", "C", "C", "C", "C", "C", "C", "C", "C", "C", "C", "C", "C", "C", "C", "C", "C", "Nb", "Nb", "C", "Nb", "Nb", "Nb", "Nb", "Pb", "Pb", "Nb", "Nb", "Nb", "Nb", "Nb", "Nb", "Pb", "Pb", "Nb", "Nb", "Nb", "Nb"], "cartesian_positions_angstrom": [[3.779, 0.215, -11.352], [1.256, 2.01, -11.3], [1.259, 6.152, -10.329], [3.774, 3.104, -10.253], [3.776, 5.671, -8.864], [1.258, 3.68, -8.657], [2.522, 1.028, -8.603], [5.036, 1.032, -8.604], [1.26, 5.354, -6.973], [5.027, 6.217, -6.956], [2.525, 6.221, -6.961], [2.499, 2.657, -6.927], [0.019, 2.66, -6.928], [3.779, 1.818, -6.889], [1.257, 1.795, -6.841], [3.774, 5.389, -6.82], [1.258, 4.46, -5.69], [-0.0, 3.562, -5.683], [3.774, 4.439, -5.671], [2.514, 3.563, -5.684], [-0.005, 0.01, -5.672], [2.515, 0.008, -5.674], [3.772, 0.896, -5.654], [1.256, 0.879, -5.64], [5.033, 6.222, -4.416], [2.52, 6.227, -4.417], [1.259, 5.34, -4.414], [-0.002, 2.664, -4.411], [3.777, 5.337, -4.406], [2.517, 2.669, -4.41], [3.772, 1.786, -4.403], [1.258, 1.782, -4.4], [0.0, 0.0, -3.147], [3.777, 4.451, -3.147], [0.0, 3.561, -3.147], [3.777, 0.89, -3.147], [2.518, 0.0, -3.147], [1.259, 4.451, -3.147], [2.518, 3.561, -3.147], [1.259, 0.89, -3.147], [1.259, 1.78, -1.888], [0.0, 6.231, -1.888], [1.259, 5.341, -1.888], [0.0, 2.67, -1.888], [3.777, 1.78, -1.888], [2.518, 6.231, -1.888], [3.777, 5.341, -1.888], [2.518, 2.67, -1.888], [2.518, 3.561, -0.629], [1.259, 0.89, -0.629], [2.518, 0.0, -0.629], [1.259, 4.451, -0.629], [0.0, 3.561, -0.629], [3.777, 0.89, -0.629], [0.0, 0.0, -0.629], [3.777, 4.451, -0.629], [3.777, 5.341, 0.629], [2.518, 2.67, 0.629], [3.777, 1.78, 0.629], [2.518, 6.231, 0.629], [1.259, 5.341, 0.629], [0.0, 2.67, 0.629], [1.259, 1.78, 0.629], [0.0, 6.231, 0.629], [0.0, 0.0, 1.888], [3.777, 4.451, 1.888], [0.0, 3.561, 1.888], [3.777, 0.89, 1.888], [2.518, 0.0, 1.888], [1.259, 4.451, 1.888], [2.518, 3.561, 1.888], [1.259, 0.89, 1.888], [1.259, 1.78, 3.147], [0.0, 6.231, 3.147], [1.259, 5.341, 3.147], [0.0, 2.67, 3.147], [3.777, 1.78, 3.147], [2.518, 6.231, 3.147], [3.777, 5.341, 3.147], [2.518, 2.67, 3.147], [5.035, 0.001, 4.399], [1.262, 0.892, 4.408], [3.774, 4.443, 4.408], [2.525, 0.001, 4.405], [1.264, 4.443, 4.419], [2.523, 3.542, 4.414], [5.033, 3.555, 4.416], [3.78, 0.895, 4.412], [0.002, 6.218, 5.64], [3.775, 5.347, 5.65], [2.528, 6.234, 5.651], [1.264, 5.344, 5.66], [5.036, 2.673, 5.68], [1.258, 1.786, 5.683], [2.525, 2.662, 5.69], [3.785, 1.781, 5.688], [1.258, 0.876, 6.873], [0.012, 0.004, 6.878], [2.518, 3.57, 6.894], [2.511, 0.036, 6.89], [3.765, 4.458, 6.916], [1.271, 4.42, 6.932], [3.775, 0.875, 6.94], [0.003, 3.558, 6.942], [0.051, 6.217, 8.118], [2.496, 6.29, 8.121], [1.295, 5.37, 8.132], [3.774, 5.462, 8.187], [4.853, 2.711, 8.21], [3.919, 1.579, 8.274], [2.928, 3.415, 9.052], [1.036, 1.021, 9.081], [0.055, 3.132, 9.609], [0.054, 5.432, 10.173], [2.585, 5.855, 10.268], [3.759, 1.407, 10.773], [1.268, 3.004, 11.368], [1.189, 0.354, 12.193], [3.729, 3.972, 12.366], [1.216, 4.866, 13.384], [3.728, 6.717, 13.361], [2.494, 2.159, 14.335], [5.03, 2.154, 14.292], [1.239, 6.67, 15.26], [3.748, 4.857, 15.269], [1.229, 3.917, 16.317], [3.759, 0.451, 16.343], [1.239, 1.274, 17.526], [3.748, 3.112, 17.504], [2.5, 5.731, 18.239], [5.006, 5.732, 18.242]]}, "structure_relaxed_in_r2scan": {"lattice_angstrom": [[5.035, 0.0, 0.0], [0.0, 7.121, 0.0], [0.026, 1.147, 30.695]], "species": ["Nb", "Nb", "Pb", "Pb", "Nb", "Nb", "Nb", "Nb", "C", "C", "C", "C", "C", "C", "C", "C", "C", "C", "C", "C", "C", "C", "C", "C", "C", "C", "C", "C", "C", "C", "C", "C", "C", "C", "C", "C", "C", "C", "C", "C", "C", "C", "C", "C", "C", "C", "C", "C", "C", "C", "C", "C", "C", "C", "C", "C", "C", "C", "C", "C", "C", "C", "C", "C", "C", "C", "C", "C", "C", "C", "C", "C", "C", "C", "C", "C", "C", "C", "C", "C", "C", "C", "C", "C", "C", "C", "C", "C", "C", "C", "C", "C", "C", "C", "C", "C", "C", "C", "C", "C", "C", "C", "C", "C", "C", "C", "C", "C", "C", "C", "Nb", "Nb", "C", "Nb", "Nb", "Nb", "Nb", "Pb", "Pb", "Nb", "Nb", "Nb", "Nb", "Nb", "Nb", "Pb", "Pb", "Nb", "Nb", "Nb", "Nb"], "cartesian_positions_angstrom": [[3.779, 0.14, -11.341], [1.264, 1.977, -11.342], [1.262, 6.191, -10.324], [3.779, 3.031, -10.264], [3.778, 5.616, -8.905], [1.261, 3.708, -8.772], [2.521, 1.024, -8.564], [5.036, 1.024, -8.564], [1.26, 5.335, -6.957], [5.042, 6.212, -6.951], [2.514, 6.211, -6.952], [2.485, 2.64, -6.928], [0.035, 2.64, -6.928], [3.778, 1.811, -6.863], [1.26, 1.77, -6.811], [3.778, 5.397, -6.837], [1.264, 4.457, -5.691], [0.011, 3.576, -5.692], [3.782, 4.433, -5.69], [2.518, 3.575, -5.69], [-0.001, 0.008, -5.67], [2.517, 0.006, -5.671], [3.775, 0.888, -5.651], [1.259, 0.862, -5.626], [5.037, 6.223, -4.413], [2.524, 6.224, -4.413], [1.263, 5.339, -4.413], [0.004, 2.672, -4.412], [3.78, 5.336, -4.405], [2.522, 2.671, -4.412], [3.781, 1.784, -4.399], [1.262, 1.781, -4.392], [0.0, 0.0, -3.147], [3.777, 4.451, -3.147], [0.0, 3.561, -3.147], [3.777, 0.89, -3.147], [2.518, 0.0, -3.147], [1.259, 4.451, -3.147], [2.518, 3.561, -3.147], [1.259, 0.89, -3.147], [1.259, 1.78, -1.888], [0.0, 6.231, -1.888], [1.259, 5.341, -1.888], [0.0, 2.67, -1.888], [3.777, 1.78, -1.888], [2.518, 6.231, -1.888], [3.777, 5.341, -1.888], [2.518, 2.67, -1.888], [2.518, 3.561, -0.629], [1.259, 0.89, -0.629], [2.518, 0.0, -0.629], [1.259, 4.451, -0.629], [0.0, 3.561, -0.629], [3.777, 0.89, -0.629], [0.0, 0.0, -0.629], [3.777, 4.451, -0.629], [3.777, 5.341, 0.629], [2.518, 2.67, 0.629], [3.777, 1.78, 0.629], [2.518, 6.231, 0.629], [1.259, 5.341, 0.629], [0.0, 2.67, 0.629], [1.259, 1.78, 0.629], [0.0, 6.231, 0.629], [0.0, 0.0, 1.888], [3.777, 4.451, 1.888], [0.0, 3.561, 1.888], [3.777, 0.89, 1.888], [2.518, 0.0, 1.888], [1.259, 4.451, 1.888], [2.518, 3.561, 1.888], [1.259, 0.89, 1.888], [1.259, 1.78, 3.147], [0.0, 6.231, 3.147], [1.259, 5.341, 3.147], [0.0, 2.67, 3.147], [3.777, 1.78, 3.147], [2.518, 6.231, 3.147], [3.777, 5.341, 3.147], [2.518, 2.67, 3.147], [5.035, 0.012, 4.396], [1.261, 0.898, 4.405], [3.774, 4.442, 4.404], [2.514, -0.002, 4.407], [1.258, 4.445, 4.407], [2.516, 3.556, 4.407], [5.034, 3.558, 4.411], [3.769, 0.892, 4.414], [-0.004, 6.22, 5.634], [3.775, 5.349, 5.651], [2.52, 6.224, 5.657], [1.251, 5.342, 5.654], [5.033, 2.677, 5.68], [1.256, 1.797, 5.68], [2.523, 2.666, 5.686], [3.782, 1.786, 5.685], [1.263, 0.879, 6.866], [0.021, 0.002, 6.881], [2.514, 3.571, 6.897], [2.514, 0.037, 6.902], [3.763, 4.453, 6.921], [1.276, 4.418, 6.927], [3.786, 0.877, 6.938], [0.0, 3.563, 6.941], [0.048, 6.203, 8.111], [2.497, 6.266, 8.12], [1.295, 5.359, 8.127], [3.774, 5.447, 8.175], [4.857, 2.717, 8.196], [3.956, 1.586, 8.284], [2.918, 3.441, 9.058], [1.03, 0.983, 9.043], [0.085, 3.085, 9.593], [0.074, 5.456, 10.184], [2.604, 5.838, 10.302], [3.768, 1.38, 10.747], [1.334, 3.023, 11.298], [1.218, 0.361, 12.189], [3.796, 3.959, 12.324], [1.289, 4.846, 13.419], [3.761, 6.705, 13.358], [2.546, 2.174, 14.305], [5.09, 2.167, 14.276], [1.294, 6.684, 15.172], [3.801, 4.867, 15.215], [1.282, 3.922, 16.325], [3.811, 0.453, 16.326], [1.291, 1.255, 17.522], [3.8, 3.128, 17.546], [2.542, 5.743, 18.243], [5.067, 5.745, 18.25]]}}], "run_times": ["structure search with the learned potential PET-MAD, 3 runs (131 to 214 atoms): 936 to 1,326 s each on 16 vCPUs (AMD EPYC, Intel Xeon).", "r²SCAN relaxation in our DFT code (131 atoms): 377 s on 16 vCPUs (Intel Xeon).", "r²SCAN single point in our DFT code (131 atoms): 208 s on 16 vCPUs (AMD EPYC)."]}